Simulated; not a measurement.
{"formula": "NiPtSn", "space_group": "P2_1/m", "property": "electric field gradients and quadrupole couplings", "method": {"name": "r²SCAN", "program": "our DFT code", "known_error": "In our tests on 74 crystals, none a known magnet or with a U, 83 quadrupole couplings lay typically 10% from the measured ones, but small ones can be far off, and in four salts with nearly degenerate d orbitals Fe's Mössbauer splittings were mostly 1.6 to 3 times too large."}, "notes": ["The gradients are for atoms at rest. Vzz is the tensor's principal value of largest size. A coupling is the size of eQVzz/h, for the isotope's tabulated quadrupole moment Q (Stone, IAEA, INDC(NDS)-0833, 2021). The gradients are calculated with harder PAW data than usual, which can change the gradients at elements other than Pt by about a tenth.", "Spin–orbit coupling is left out, which can move the gradients at and beside Pt and Sn. In our tests it moved some heavy elements' by next to nothing, and Bi's in Bi₂Se₃ by over half.", "The gradient at Pt is what is left of large parts that cancel. In our repeats of gradients over 0.3 × 10²¹ V/m² that passed our other checks, our DFT code's and VASP's sizes differed by over a quarter at 3 of 36 sites of Pd and 12 of 55 of Pt.", "The gradient at Ni is less sure than the known error says. In our repeats of gradients over 0.3 × 10²¹ V/m² that passed our other checks, our DFT code's and VASP's sizes differed by over a quarter at 17 of 48 sites of Ni and 12 of 44 of Ir, against 4% of all others.", "The gradients are those of the magnetic state, whose order, uneven filling of the orbitals or slight distortion can give a site a gradient or an asymmetry that the structure's symmetry forbids. Where it makes a site's atoms differ, the largest is given. An NQR line leaves out the hyperfine field of that order, which would split it."], "caution": "Some of these results are doubtful; see the notes after them.", "values": {"sites": {"Ni": {"Vzz_1e21_V_per_m2": 1.13, "asymmetry": 0.14, "isotope": "61Ni", "quadrupole_coupling_size_MHz": 4.42, "highest_NQR_line_MHz": 2.22}, "Sn": {"Vzz_1e21_V_per_m2": -7.25, "asymmetry": 0.4}}}, "structure": {"cell": {"a": 4.014, "b": 3.818, "c": 6.221, "beta": 100.83}, "sites": [["Ni", "2e", 0.2452, 0.25, 0.4935], ["Pt", "2e", 0.8333, 0.25, 0.8278], ["Sn", "2e", 0.6693, 0.25, 0.2251]], "relaxed_in": "r²SCAN", "starting_structure": "a calculated one from the Alexandria database"}, "ground_state": {"method": "r²SCAN", "program": "our DFT code", "energy_above_hull_meV_per_atom": 108, "magnetic_order": "ferromagnetic", "kind_of_order_is_decided_in_this_method": false}, "notes_on_the_results": {"notes": ["By Löwdin's projections, Pt's d orbitals hold 9.12 electrons, and dxy + dx²−y² − (dxz + dyz)/2 − dz² is −0.02, with z along the axis of Vzz. These counts move charge from anions to cations, so they compare only between sites with like neighbours, and to about 0.03 electron. A positive imbalance makes Vzz more positive, but uneven p orbitals, which aren't counted, often outweigh it.", "At Ni and Sn, a coarser mesh of k-points may change the gradient by up to a quarter, or by 0.04 × 10²¹ V/m² where it is small.", "The remaining notes are on the crystal's structure and ground state.", "The magnetic order is undecided, since a rougher run with opposed spins, which are slight within the atomic spheres, ended near or below parallel spins and wasn't followed up. DFT often gives a metal weak moments that the real one lacks, so this one's may not be real."]}, "run_times": {"this_property": ["Our DFT code, r²SCAN single point with electric field gradients, 2 runs (6 atoms, spin-polarised, 800 eV cutoff): 5.6 min (2,016 k-points) and 7.0 min (4,114 k-points) on 16 vCPUs.", "Our DFT code, r²SCAN single point (6 atoms, 910 k-points, spin-polarised): 68 s on 16 vCPUs (AMD EPYC).", "Together these used 3.7 vCPU-hours."]}}